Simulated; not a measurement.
{"formula": "ErCrO3", "space_group": "Pnma", "property": "phonon spectrum", "method": {"name": "harmonic phonons by finite displacements in r²SCAN+U", "program": "Our DFT code for the forces and phonopy 4.13 for the interpolation, with our own scripts for the force constants and sums", "known_error": "In our tests of r²SCAN on magnetic insulators, mostly with a U, the highest optical frequency at Γ, without any longitudinal shift, was typically 1% from the measured one and at worst 35% (17 crystals), and the entropy, which lacks the spins' part, up to 22% too low (4)."}, "notes": ["The force constants are from frozen waves at 8 distinct wavevectors, on a superlattice that is at least 10 Å across.", "The LO–TO splitting is from Born charges and ε∞ found by perturbation theory in our DFT code with PBEsol+U, on the crystal as relaxed in PBEsol+U, with a U of 2.8 eV on Cr, so the longitudinal modes and the highest frequency are less sure than the rest.", "The sums over the modes are given whether or not the crystal survives to each temperature, and leave out anharmonicity, thermal expansion and the spins' part.", "The sums also lack the part of the 4f electrons that are held in the core.", "An instability between the calculated wavevectors could be missed, as could a weak one to a uniform strain.", "The Debye temperature is that of a Debye spectrum with the same mean frequency, and can lie far from the usual one, which rests on the sound waves.", "The dispersion's lines are in the reciprocal axes of the conventional cell, and run from Γ up to the wave that doubles the primitive cell. A point with * is interpolated, which is least sure for the lowest branches, and can make a real mode imaginary. At ζ = 0 the longitudinal modes have their shift for that direction.", "Wavevectors q are in the reciprocal axes of the conventional cell.", "Our tests of these vibrations against measurement had no crystal with a partly filled 4f shell in the core.", "The remaining notes are on the crystal's structure and ground state.", "Er is calculated as trivalent, with its 4f electrons held in the core, so their moment and levels are left out. Its PAW file is pslibrary's, regenerated with an added f projector that was set by agreement with VASP.", "In our tests on oxides, the gap in r²SCAN with a U missed measured ones by 0.5 eV on average, and was about as often too wide as too narrow.", "r²SCAN+U can choose the wrong magnetic order, or give one to a crystal that really has none."], "caution": "The crystal's structure or ground state is in some doubt; see the notes after the results.", "structure": {"cell": {"a": 5.515, "b": 7.496, "c": 5.191}, "sites": [["Er", "4c", 0.0709, 0.25, 0.4799], ["Cr", "4a", 0, 0, 0], ["O", "4c", 0.4602, 0.25, 0.6134], ["O", "8d", 0.1964, 0.5574, 0.6908]], "relaxed_in": "r²SCAN+U (U = 1 eV on Cr)", "starting_structure": "a measured one from the Crystallography Open Database"}, "values": {"has_imaginary_modes": false, "highest_frequency_cm-1": 710, "optical_frequencies_at_gamma_cm-1": [85, 110, 114, 121, 125, 136, 139, 139, 166, 170, 185, 186, 208, 214, 257, 262, 282, 290, 299, 324, 326, 334, 335, 338, 351, 353, 370, 374, 377, 384, 387, 410, 412, 432, 440, 441, 458, 481, 488, 501, 502, 509, 532, 542, 543, 553, 557, 561, 564, 564, 572, 574, 576, 577, 677, 690, 707], "frequencies_at_zone_boundary_cm-1": {"q = (0, 1/2, 0)": [68, 68, 80, 80, 103, 103, 114, 114, 137, 137, 151, 151, 181, 181, 208, 208, 249, 249, 273, 273, 294, 294, 311, 311, 328, 328, 345, 345, 372, 372, 373, 373, 397, 397, 408, 408, 426, 426, 461, 461, 500, 500, 503, 503, 540, 540, 544, 544, 545, 545, 561, 561, 571, 571, 572, 572, 696, 696, 703, 703], "q = (1/2, 1/2, 0)": [85, 85, 85, 85, 108, 108, 108, 108, 141, 141, 141, 141, 228, 228, 228, 228, 264, 264, 264, 264, 287, 287, 287, 287, 311, 311, 311, 311, 376, 376, 376, 376, 402, 402, 402, 402, 455, 455, 455, 455, 487, 487, 487, 487, 556, 556, 556, 556, 565, 565, 565, 565, 570, 570, 570, 570, 708, 708, 708, 708], "q = (1/2, 0, 1/2)": [86, 86, 96, 96, 100, 100, 106, 106, 128, 128, 168, 168, 197, 197, 224, 224, 255, 255, 256, 256, 266, 266, 292, 292, 305, 305, 336, 336, 361, 361, 395, 395, 401, 401, 426, 426, 445, 445, 453, 453, 478, 478, 486, 486, 533, 533, 548, 548, 555, 555, 567, 567, 571, 571, 596, 596, 676, 676, 694, 694], "q = (0, 0, 1/2)": [87, 87, 97, 97, 101, 101, 110, 110, 125, 125, 148, 148, 191, 191, 243, 243, 259, 259, 260, 260, 270, 270, 300, 300, 326, 326, 335, 335, 351, 351, 369, 369, 404, 404, 420, 420, 433, 433, 463, 463, 472, 472, 499, 499, 540, 540, 548, 548, 564, 564, 567, 567, 571, 571, 590, 590, 695, 695, 703, 703], "q = (1/2, 1/2, 1/2)": [90, 90, 90, 90, 102, 102, 102, 102, 143, 143, 143, 143, 235, 235, 235, 235, 250, 250, 250, 250, 270, 270, 270, 270, 319, 319, 319, 319, 377, 377, 377, 377, 416, 416, 416, 416, 447, 447, 447, 447, 481, 481, 481, 481, 540, 540, 540, 540, 569, 569, 569, 569, 578, 578, 578, 578, 693, 693, 693, 693], "q = (1/2, 0, 0)": [91, 91, 93, 93, 113, 113, 115, 115, 130, 130, 138, 138, 181, 181, 245, 245, 247, 247, 267, 267, 292, 292, 298, 298, 313, 313, 328, 328, 356, 356, 375, 375, 398, 398, 427, 427, 428, 428, 473, 473, 479, 479, 493, 493, 553, 553, 555, 555, 564, 564, 567, 567, 567, 567, 575, 575, 699, 699, 704, 704], "q = (0, 1/2, 1/2)": [94, 94, 99, 99, 109, 109, 112, 112, 120, 120, 132, 132, 227, 227, 228, 228, 261, 261, 267, 267, 279, 279, 287, 287, 309, 309, 336, 336, 362, 362, 364, 364, 405, 405, 405, 405, 442, 442, 460, 460, 484, 484, 492, 492, 540, 540, 548, 548, 564, 564, 567, 567, 571, 571, 595, 595, 701, 701, 707, 707]}, "dispersion_cm-1": {"(ζ, 0, 0)": {"ζ = 0": [0, 0, 0, 85, 110, 114, 122, 125, 136, 139, 139, 166, 170, 185, 186, 208, 233, 257, 262, 282, 294, 299, 324, 326, 334, 335, 338, 351, 353, 370, 374, 377, 385, 387, 410, 432, 440, 441, 454, 458, 481, 488, 502, 509, 529, 532, 542, 543, 557, 561, 564, 564, 572, 572, 574, 577, 677, 690, 702, 707], "ζ = 1/4*": [55, 56, 89, 90, 110, 113, 120, 121, 126, 135, 137, 155, 171, 195, 204, 231, 233, 244, 266, 270, 300, 300, 313, 317, 319, 321, 340, 342, 349, 369, 374, 375, 390, 391, 416, 429, 429, 437, 463, 471, 482, 483, 499, 500, 536, 545, 546, 547, 561, 562, 565, 568, 570, 573, 574, 577, 683, 696, 703, 708], "ζ = 1/2": [91, 91, 93, 93, 113, 113, 115, 115, 130, 130, 138, 138, 181, 181, 245, 245, 247, 247, 267, 267, 292, 292, 298, 298, 313, 313, 328, 328, 356, 356, 375, 375, 398, 398, 427, 427, 428, 428, 473, 473, 479, 479, 493, 493, 553, 553, 555, 555, 564, 564, 567, 567, 567, 567, 575, 575, 699, 699, 704, 704]}, "(0, ζ, 0)": {"ζ = 0": [0, 0, 0, 85, 110, 114, 121, 125, 136, 139, 139, 166, 185, 186, 203, 214, 217, 257, 262, 282, 290, 299, 324, 326, 334, 335, 338, 351, 368, 374, 376, 377, 384, 387, 410, 412, 432, 440, 441, 481, 488, 501, 502, 502, 509, 532, 542, 543, 553, 557, 561, 564, 572, 574, 576, 577, 677, 690, 691, 707], "ζ = 1/4*": [36, 43, 68, 86, 106, 107, 113, 121, 135, 142, 142, 161, 183, 184, 204, 212, 226, 263, 274, 278, 281, 295, 308, 324, 331, 339, 340, 352, 369, 370, 374, 379, 384, 394, 407, 416, 424, 435, 447, 473, 495, 500, 501, 508, 518, 534, 542, 548, 548, 553, 564, 567, 569, 570, 574, 575, 686, 694, 695, 707], "ζ = 1/2": [68, 68, 80, 80, 103, 103, 114, 114, 137, 137, 151, 151, 181, 181, 208, 208, 249, 249, 273, 273, 294, 294, 311, 311, 328, 328, 345, 345, 372, 372, 373, 373, 397, 397, 408, 408, 426, 426, 461, 461, 500, 500, 503, 503, 540, 540, 544, 544, 545, 545, 561, 561, 571, 571, 572, 572, 696, 696, 703, 703]}, "(0, 0, ζ)": {"ζ = 0": [0, 0, 0, 85, 110, 114, 121, 125, 136, 139, 139, 166, 170, 186, 208, 214, 223, 257, 262, 282, 290, 299, 324, 326, 335, 335, 351, 353, 354, 370, 374, 381, 384, 387, 410, 412, 440, 440, 441, 458, 488, 501, 502, 509, 532, 538, 543, 546, 553, 557, 561, 564, 564, 572, 574, 576, 677, 690, 691, 707], "ζ = 1/4*": [50, 58, 94, 94, 97, 117, 120, 121, 122, 128, 134, 161, 173, 212, 222, 226, 227, 232, 262, 270, 287, 311, 313, 315, 324, 329, 334, 350, 358, 364, 369, 377, 391, 397, 412, 416, 432, 442, 452, 452, 484, 493, 496, 503, 536, 537, 547, 548, 559, 562, 563, 565, 567, 572, 581, 587, 686, 692, 694, 709], "ζ = 1/2": [87, 87, 97, 97, 101, 101, 110, 110, 125, 125, 148, 148, 191, 191, 243, 243, 259, 259, 260, 260, 270, 270, 300, 300, 326, 326, 335, 335, 351, 351, 369, 369, 404, 404, 420, 420, 433, 433, 463, 463, 472, 472, 499, 499, 540, 540, 548, 548, 564, 564, 567, 567, 571, 571, 590, 590, 695, 695, 703, 703]}}, "density_of_states": {"bin_width_cm-1": 40, "percent_of_modes": [0, 2, 11, 7, 2, 5, 8, 8, 5, 8, 7, 6, 6, 8, 12, 0, 0, 7]}, "mean_frequency_cm-1": 368, "mean_frequency_by_element_cm-1": {"Er": 135, "Cr": 333, "O": 457}, "debye_temperature_of_the_mean_frequency_K": 706, "widest_gap_cm-1": 80, "branch_groups": [{"branches": 56, "range_cm-1": [0, 596], "kinetic_energy_percent": {"O": 58, "Er": 21, "Cr": 21}}, {"branches": 4, "range_cm-1": [676, 710], "kinetic_energy_percent": {"O": 93}}], "zero_point_energy_meV_per_atom": 68.4, "vibrational_free_energy_meV_per_atom": {"50 K": 68, "100 K": 67, "200 K": 59, "298 K": 44, "600 K": -39, "1000 K": -203}, "vibrational_entropy_J_per_K_mol_atoms": {"50 K": 1.1, "100 K": 4.2, "200 K": 11.5, "298 K": 18.2, "600 K": 33.1, "1000 K": 45.2}, "isochoric_heat_capacity_J_per_K_mol_atoms": {"50 K": 2.6, "100 K": 6.9, "200 K": 14.6, "298 K": 18.8, "600 K": 23.1, "1000 K": 24.2}, "isochoric_specific_heat_at_298_K_J_per_g_K": 0.352, "mean_on_site_force_constant_N_per_m": {"Er": 237, "Cr": 384, "O": 217}, "rms_displacement_along_one_axis_at_298_K_Å": {"Er": 0.062, "Cr": 0.052, "O": 0.07}, "rms_displacement_along_one_axis_at_0_K_Å": {"Er": 0.03, "Cr": 0.034, "O": 0.052}, "rms_displacement_by_axis_at_298_K_Å": {"Er": {"a": 0.057, "b": 0.065, "c": 0.063}, "Cr": {"a": 0.052, "b": 0.052, "c": 0.053}, "O": {"a": 0.068, "b": 0.072, "c": 0.07}}}, "ground_state": {"method": "r²SCAN+U", "program": "our DFT code", "energy_above_hull_meV_per_atom": 0, "magnetic_order_without_4f_moments": "antiferromagnetic"}, "notes_on_the_results": {"notes": ["The optical frequencies at Γ are without the shift of the longitudinal modes, which takes none above the highest.", "The zone's boundary is listed only where a wave doubles the cell. The softest mode there has 73% of its kinetic energy on Er, 14% on O and 13% on Cr, and moves the atoms mostly along c. Er moves furthest.", "The forces are those of its calculated antiferromagnetic order at 0 K.", "The remaining notes are on the crystal's structure and ground state.", "Learned potentials relaxed some other structures of this formula and put them higher, and DFT didn't calculate them, so one may still be lower."]}, "run_times": {"this_property": ["Our DFT code, r²SCAN+U single point, 81 runs (spin-polarised): from 16 s (20 atoms, 96 k-points) to 89 s (40 atoms, 48 k-points) on 16 vCPUs (AMD EPYC), summing to 71 min.", "Our DFT code, PBEsol+U single point (20 atoms, 54 k-points, spin-polarised): 24 s on 4 vCPUs (AMD EPYC).", "Our DFT code, PBEsol+U single point (20 atoms, 200 k-points, spin-polarised): 18 s on 16 vCPUs (AMD EPYC).", "Our DFT code, PBEsol+U relaxation (20 atoms, 54 k-points, spin-polarised, 5 steps): 38 s on 16 vCPUs (AMD EPYC).", "Our DFT code, PBEsol+U single point with band energies, 2 runs (20 atoms, 200 k-points, spin-polarised): 35 s (bands at 56 k-points) and 38 s (bands at 101 k-points) on 16 vCPUs (AMD EPYC).", "Our DFT code, PBEsol+U DFPT permittivity and Born charges with their ground state (20 atoms, 72 k-points, 288-point k-mesh for the field's response in a reduced basis, spin-polarised): 4.2 min on 16 vCPUs (AMD EPYC).", "phonopy, phonon spectrum and thermal properties from given force constants (20 atoms): 12 s on 4 vCPUs (Intel Xeon).", "phonopy, phonon density of states from given force constants (20 atoms): 5 s on 4 vCPUs (Intel Xeon).", "phonopy, phonon dispersion from given force constants (20 atoms): 2 s on 4 vCPUs (Intel Xeon).", "Together these used 21 vCPU-hours."]}}